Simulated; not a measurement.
{"formula": "ZnAsF5", "space_group": "C2/c", "property": "point defect", "of": {"defect": "interstitial Zn"}, "method": {"name": "HSE06 supercell at one k-point, with the atoms held where r²SCAN left them after a search in PBEsol, and corrected for its size", "program": "VASP 6.6.1, with our DFT code for the band gap and the permittivities, and pydefect 0.10.1 for the correction"}, "notes": ["Charges from +2 to 0 were calculated, in a supercell of 70 atoms whose images lie 9.5 Å apart. There, at one mean-value k-point, away from Γ, VASP relaxed eight defect structures with PBEsol, and then, with r²SCAN, the best at each charge that the defect held. A relaxation stops, often at its first step in the second functional, once it is predicted to gain under 4 meV more in the first or 8 meV in the second, and that gain is counted. One that runs out of steps may have up to 50 meV left. The size correction (after Kumagai and Oba) uses a static permittivity of 8 to 22 by axis.", "Only its likeliest places were calculated, so a lower one may have been missed. Only the nearest neighbours are listed, so longer bonds may be left out.", "The remaining notes are on the crystal's structure and ground state.", "The gap of a halide in r²SCAN is typically 25 to 35% too narrow, by our tests."], "caution": "Some of these results are doubtful; see the notes after them.", "structure": {"cell": {"a": 7.144, "b": 7.391, "c": 7.218, "beta": 102.6}, "sites": [["Zn", "4a", 0, 0, 0], ["As", "4e", 0, 0.441, 0.25], ["F", "4e", 0, 0.9152, 0.25], ["F", "8f", 0.1027, 0.2704, 0.1307], ["F", "8f", 0.2216, 0.4242, 0.4632]], "relaxed_in": "r²SCAN", "starting_structure": "a calculated one from the Alexandria database"}, "values": {"host_band_gap_eV": 6.53, "stable_charges": [2, 0], "further_charges_may_be_stable": true, "transition_levels": [{"charges": "+2/0", "above_valence_band_eV": 3.64, "below_conduction_band_eV": 2.89}]}, "ground_state": {"method": "r²SCAN", "program": "our DFT code", "energy_above_hull_meV_per_atom": 96, "magnetic_order": "none"}, "notes_on_the_results": {"notes": ["From another starting structure this defect rearranged the whole cell, so a lower form exists, its energies are upper limits, and its levels may be wrong.", "VASP then ran HSE06 on three of the defect's structures and on the perfect cell, with the atoms held. Those are the states that were stable in r²SCAN or might become so, and the hybrid hasn't tested any other charge. The valence-band top is the perfect cell's highest level, moved by r²SCAN's step from its k-point to the true top, and the gap of 6.5 eV is HSE06's by our DFT code.", "As the Fermi level rises through the gap, the defect's charge goes from +2 to 0. (+2/0) lies 3.64 eV above the valence-band top and 2.89 eV below the conduction-band bottom. It takes more than one electron at once (negative U), and there the charge +1 lies 0.26 eV higher. No negative state was found to be stable in the gap.", "Counting from the valence-band top, the study from r²SCAN's energies, in the same gap, has (+2/0) at 3.58 eV.", "At a charge of +2, it has 5 F at 1.88 to 2.02 Å, and one Zn atom has moved 0.9 Å away from it. At a charge of 0, it has 3 F at 1.91 to 2.01 Å and 1 As at 2.32 Å, and one F atom has moved 1.4 Å away from it.", "At a charge of +2 and 0 at least one starting structure didn't settle, or rearranged the whole cell, and is left out. No run was made at a negative charge, since the search stops where PBEsol shows no level of the defect's own for more electrons, so such a state isn't ruled out.", "HSE06 often makes so wide a gap too narrow, by a few tenths of an eV or, in the widest, by over 2 eV, so levels may lie further from one edge or both than is given, and one just inside the true gap may be missed.", "The remaining notes are on the crystal's structure and ground state.", "The crystal's relaxation moved far from the starting structure."], "on_the_method": {"known_error": "This sort of defect wasn't checked systematically, but donors' levels deeper than 0.1 eV were 0.3 eV from measured ones on average, and anion vacancies' 0.5 eV."}}, "run_times": {"this_property": ["Our DFT code, r²SCAN single point (14 atoms, 50 k-points): 13 s on 4 vCPUs (Intel Xeon).", "Our DFT code, r²SCAN single point (14 atoms, 240 k-points): 5 s on 16 vCPUs (AMD EPYC).", "Our DFT code, HSE06 single point with band energies (14 atoms, 45 k-points, bands at 6 k-points): 44 s on 16 vCPUs (AMD EPYC).", "Our DFT code, r²SCAN single point with band energies (14 atoms, 96 k-points, bands at 4 k-points): 29 s on 4 vCPUs (Intel Xeon).", "Our DFT code, r²SCAN DFPT Γ-point phonons, permittivity and Born charges with their ground state (14 atoms, 50 k-points, further k-points of its own for the field's response): 20 s on 16 vCPUs (AMD EPYC).", "pydefect, finite-size charge corrections, 10 runs: 2 s each on 4 vCPUs (AMD EPYC), summing to 20 s.", "Its runs, timed or not, include those on the perfect crystal, and the semilocal search for the defect's structures."]}}